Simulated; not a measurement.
{"formula": "Ba2RhPt3Sn4", "space_group": "P-4m2", "property": "electric field gradients and quadrupole couplings", "method": {"name": "r²SCAN", "program": "dft", "known_error": "These runs use's own PAW data, which differ from the ground state's."}, "notes": ["The gradients are for atoms at rest. Vzz is the tensor's principal value of largest size. A coupling is the size of eQVzz/h, for the isotope's tabulated quadrupole moment Q (Stone, IAEA, INDC(NDS)-0833, 2021). A site's number counts its element's sites in the structure's order.", "Spin–orbit coupling is left out, which can move the gradients at and beside Pt and Sn. In our tests it moved some heavy elements' by next to nothing, and Bi's in Bi₂Se₃ by over half."], "caution": "Some of these results are doubtful; see the notes after them.", "structure": {"cell": {"a": 4.731, "c": 10.731}, "sites": [["Ba", "2g", 0, 0.5, 0.2455], ["Rh", "1a", 0, 0, 0], ["Pt", "1b", 0.5, 0.5, 0], ["Pt", "2g", 0, 0.5, 0.6269], ["Sn", "1c", 0.5, 0.5, 0.5], ["Sn", "1d", 0, 0, 0.5], ["Sn", "2g", 0, 0.5, 0.8821]], "relaxed_in": "r²SCAN", "starting_structure": "a calculated one from the Alexandria database"}, "values": {"sites": {"Ba": {"Vzz_1e21_V_per_m2": -1.89, "asymmetry": 0.71, "isotope": "137Ba", "quadrupole_coupling_size_MHz": 10.8, "highest_NQR_line_MHz": 5.83}, "Rh": {"Vzz_1e21_V_per_m2": 4.27, "asymmetry": 0.0}, "Pt1": {"Vzz_1e21_V_per_m2": 13.6, "asymmetry": 0.0, "Vzz_axis": "along c"}, "Pt2": {"Vzz_1e21_V_per_m2": -5.06, "asymmetry": 0.13, "Vzz_axis": "along c (towards a neighbouring Sn)"}, "Sn1": {"Vzz_1e21_V_per_m2": -11.2, "asymmetry": 0.0}, "Sn2": {"Vzz_1e21_V_per_m2": -11.9, "asymmetry": 0.0}, "Sn3": {"Vzz_1e21_V_per_m2": -3.6, "asymmetry": 0.52}}}, "ground_state": {"method": "r²SCAN", "program": "dft", "energy_above_hull_meV_per_atom": 11, "magnetic_order": "none"}, "notes_on_the_results": {"notes": ["By Löwdin's projections in the DFT code, Pt1's d orbitals hold 9.10 electrons, and dxy + dx²−y² − (dxz + dyz)/2 − dz² is −0.09, with z along the axis of Vzz; Pt2's d orbitals hold 9.08 electrons, and dxy + dx²−y² − (dxz + dyz)/2 − dz² is −0.07, with z along the axis of Vzz. These counts move charge from anions to cations, so they compare only between sites with like neighbours, and to about 0.03 electron. A positive imbalance makes Vzz more positive, but uneven p orbitals, which aren't counted, often outweigh it.", "The gradient at Pt1 and Pt2 is what is left of large parts that cancel.", "At Ba, Rh, Sn1, Sn2 and Sn3, a coarser mesh of k-points may change the gradient by up to a quarter, or by 0.04 × 10²¹ V/m² where it is small.", "We haven't compared a gradient at Pt1 and Pt2 with measurement, so the known error doesn't cover it."]}, "run_times": {"this_property": ["r²SCAN single point with electric field gradients (10 atoms, 1,620 k-points): 4.1 min on 4 vCPUs (Intel Xeon).", "r²SCAN single point with electric field gradients on a coarser k-mesh as a check (10 atoms, 768 k-points): 65 s on 4 vCPUs (Intel Xeon).", "r²SCAN single point (10 atoms, 384 k-points): 26 s on 4 vCPUs (AMD EPYC).", "Together these used 23 vCPU-minutes."]}}